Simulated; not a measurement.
{"formula": "VP4O12", "space_group": "C2/c", "property": "magnetic ordering temperature, exchange couplings and magnons", "method": {"name": "r²SCAN+U (U = 1 eV on V) fit to collinear orders' energies, with a classical Monte Carlo", "program": "The DFT code and UppASD 6.0.2", "known_error": "On oxides and fluorides with a U it was mostly too low, and came within a quarter of the measured ordering temperature for 7 of 9 in our first test but only 1 of 11 in a second, where it gave 0.1 to 2 times the measured one, and it was far too high for a ferromagnetic iodide."}, "notes": ["These values belong to the calculated collinear order, which may well not be the real one, and another order would have others.", "The couplings are from the energies of collinear orders, with the relaxed crystal held. 16 runs were made, in cells of up to 68 atoms. The k-meshes have 12 to 27 points.", "The model leaves out anisotropy, which can hold a collinear order against a small gain.", "The Curie–Weiss temperature is much rougher than an ordering temperature, and can have the wrong sign where couplings compete.", "A coupling's neighbours are the number of such pairs that an atom of its first site has, on average.", "With the same couplings, quantum spins S would have mean-field and Curie–Weiss temperatures (S + 1)/S times as large as these classical ones.", "With a U the couplings and magnons may still be too strong. Classical spins order too low, which can hide that in the temperature.", "The remaining notes are on the crystal's structure and ground state.", "r²SCAN+U can choose the wrong magnetic order, or give one to a crystal that really has none.", "A U can give moments to a compound with one d electron that really has none, as it does the metal SrVO₃, and VO₂, whose ions really pair."], "caution": "Some of these results are doubtful; see the notes after them.", "values": {"neel_temperature_K": null, "mean_field_temperature_K": null, "curie_weiss_temperature_K": -1.1, "model_keeps_the_order": false, "magnon_bandwidth_meV": null, "mean_spins_with_what_they_induce_μB": {"V": 1.0}, "chief_couplings": [{"pair": "V–V", "distance_Å": 5.27, "neighbours": 2, "spins": "opposed", "J_meV": -0.24}, {"pair": "V–V", "distance_Å": 5.63, "neighbours": 2, "spins": "opposed", "J_meV": 0.09}, {"pair": "V–V", "distance_Å": 7.48, "neighbours": 2, "spins": "parallel", "J_meV": -0.01}, {"pair": "V–V", "distance_Å": 8.23, "neighbours": 4, "spins": "parallel", "J_meV": 0.01}]}, "structure": {"cell": {"a": 9.253, "b": 13.603, "c": 7.477, "beta": 112.54}, "sites": [["V", "4e", 0, 0.1365, 0.25], ["P", "8f", 0.0509, 0.3373, 0.0918], ["P", "8f", 0.1376, 0.0786, 0.6992], ["O", "4e", 0, 0.391, 0.25], ["O", "4e", 0, 0.8743, 0.25], ["O", "8f", 0.0633, 0.3465, 0.604], ["O", "8f", 0.1073, 0.2341, 0.1791], ["O", "8f", 0.1197, 0.031, 0.1905], ["O", "8f", 0.1441, 0.1259, 0.5212], ["O", "8f", 0.212, 0.3933, 0.1211]], "relaxed_in": "r²SCAN+U (U = 1 eV on V)", "starting_structure": "a calculated one from the Alexandria database"}, "ground_state": {"method": "r²SCAN+U", "program": "dft", "energy_above_hull_meV_per_atom": 29, "magnetic_order": "antiferromagnetic", "kind_of_order_is_decided_in_this_method": false}, "notes_on_the_results": {"notes": ["They are fitted to E = −Σ J e·e over pairs of unit vectors, so a positive J favours parallel spins. There are 7 couplings, out to 9.3 Å, which take in those of longer bonds. Of the couplings, 3 are too small to tell from none, and taken as none. The fit misses the energies by 0.00 meV per spin, where those energies span 0.66 meV per spin. One of the orders lies 0.16 meV per spin below the calculated order.", "All of one atom's couplings add up to: V +0.29 meV. In such a sum each counts as positive where it favours this order. In the model, parallel spins lie 0.29 meV per spin above this order, with the structure held.", "Cooled in UppASD, the model ends in another collinear order, 0.16 meV per spin below this order. That gain is 51.8% of the cooled state's energy. In that state the V–V pairs at 5.63 Å that are opposed in this order have a mean cosine of +1.00, and the V–V pairs at 8.23 Å that are parallel in this order have a mean cosine of −1.00.", "In a classical Monte Carlo (UppASD) the cooled state orders at 1.2 K, against 2.3 K in mean field. Since that state isn't the collinear order that was calculated, neither of its temperatures is given as a value.", "The remaining notes are on the crystal's structure and ground state.", "Another structure of this formula, one from the Materials Project in space group Pbcn, lies 10 meV per atom below the crystal.", "The magnetic order is undecided, since the lowest states are too close to rank with confidence.", "The gap depends on the order: in r²SCAN+U and on the same k-points, another state, with a net moment of 1.0 μB per formula unit, has a gap that is 0.15 eV narrower."]}, "run_times": {"this_property": ["r²SCAN+U single point, 16 runs (spin-polarised): from 10 s (34 atoms, 3×3×3 k-mesh) to 47 s (68 atoms, 12 k-points) on 16 vCPUs, summing to 7.0 min.", "UppASD, classical Heisenberg Monte Carlo temperature scan with the model's ground state (2 spins and 10 couplings per cell, supercells of some thousands of spins): 35 s on 16 vCPUs (AMD EPYC).", "Together these used 2.0 vCPU-hours."]}}